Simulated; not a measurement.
{"step": "Ge–H + H in a bond of the channel → bare Ge + H₂, in a cell of charge +1", "site": "a dangling bond on Ge, backed by three Ge", "place": "0.7 Å into the Ge from interface 2, the lower (001) face of Ge under HfO₂", "stack": "HfO₂ on Ge(001)", "series": ["H that takes the H off one passivated site (at H107, a dangling bond on Ge, backed by three Ge) in a stack of HfO₂ on Ge(001), by that H", "the step X–H + H in a bond of the channel → bare X + H₂, in a cell of charge +1 (X is the site's own atom), at the dangling bonds in a stack of HfO₂ on Ge(001)"], "model": "The clean cell has 215 atoms and is 11.4 × 11.4 Å in the plane. It repeats 15 Å of Ge and 13 Å of amorphous HfO₂, with no vacuum. The cell is a periodic stack of 15 Å of Ge(001), at its own r²SCAN lattice in the plane, and 13 Å of amorphous HfO₂, of about 10.0 g/cm³. The channel's two faces have 24 Ge–O and 4 Ge–H bonds, and 2 Ge–Ge between their own atoms. The film has just enough oxygen to close every shell. The learned potentials NEP89 and PET-MAD melted the film and cooled it over about 160 ps, with restraints that kept the faces' chosen bonds, the layers and a small dipole, and kept it from crystallising. It was chosen from several such quenches for a clean gap and a weak field in the channel, in r²SCAN. r²SCAN made and undid 12 defects in it, to let it settle, and relaxed its atoms and its period. A real interface has many local structures, and this is only one model.", "method": "Plane-wave PAW DFT in our DFT code, with waves that fade out about a cutoff of 510 eV and end at 561, the one k-point (¼, ¼, ¼) and 0.01 eV of Gaussian smearing. A model of springs sketched routes for this step, with its possible partners and the sides from which they meet. PET-MAD and another learned potential followed those, and proposed 4 routes. The meta-GGA r²SCAN took a single point at each one's top, and relaxed the ends of each, with all atoms free in a fixed lattice. It ran a climbing-image nudged elastic band of five inner images on 3 of them, and the one with about the lowest top is given, with a preference for the named bonds and for low ends. The screened hybrid HSE06 then relaxed that route's ends and band again. The values in the double range-separated hybrid HISS are single points on HSE06's structures. A charge's periodic images are removed by this study's own solution of Komsa and Pasquarello's model for layered dielectrics. A band edge is the bulk's in the same functional, lined up by the potential in its layer. Every functional's start, top and end were solved with a search for lower electronic states. This is one step at one site of one model, and another mechanism can be lower. The energies have no vibrations, tunnelling or temperature.", "known_errors": "Against 10 measured activation energies of H₂'s reaction with dangling bonds and of the H's loss, with zero-point terms, HSE06 was 0.35 eV off on average (16% of their size). That missed our marks, but beat predicting no change between like cases. The others' mean misses were: HISS 0.36 eV (17%), r²SCAN 0.39 eV (18%). At the Si and Ge of a channel, its barriers counted from H₂ in the gas were on average 0.33 eV too low (21%), and its energies to free an H atom 0.48 eV too high (18%). Some of the measured barriers count from H₂ dissolved in the oxide, which could move that first error by 0.1 eV (6%) either way. Those are all in Si, SiGe, SiC or SiO₂, and no other material's, passivant's or step's energy was checked. This stack's HSE06 barrier for holes from Ge into amorphous HfO₂, as a mean over its interfaces, is 0.86 eV (32%) under the median of 6 laboratories' measurements, which span 0.6 eV. This stack's HSE06 barrier for electrons from Ge into amorphous HfO₂, as a mean over its interfaces, is 1.05 eV (53%) over the median of 3 laboratories' measurements. In 162 cases drawn at random, a wider search from another seed found a top over 0.1 eV lower in r²SCAN for 11, by up to 1.05 eV (65% of its barrier). In 124 cases, VASP's r²SCAN barrier on the same structures differed by 0.01 eV on average (0.9%). A site alone was relaxed once from the clean stack's structure, with no search for lower forms. ", "notes": ["In HSE06 and r²SCAN the program warned that an end may lie above its minimum, which would make the barrier from it too low.", "In HSE06 and r²SCAN an atom over 5 Å away moves by over 0.4 Å between the ends, so the energies may include a change in the stack itself.", "In HSE06 the path from the start has to climb at least 2.54 eV out of a well past the top, which is more than its barrier. So no rate is given that way.", "In HSE06 the path passes a well of at least 2.54 eV, so it is more than one step, and only one of its tops was climbed.", "In HSE06 the path dips at least 2.54 eV under its end on that side of the top, so the barrier from that dip is higher.", "In r²SCAN the path from the start has to climb at least 2.29 eV out of a well past the top, which is more than its barrier. So no rate is given that way.", "In r²SCAN the path passes a well of at least 2.29 eV, so it is more than one step, and only one of its tops was climbed.", "In r²SCAN the path dips at least 2.08 eV under its end on that side of the top, so the barrier from that dip is higher.", "In r²SCAN another route's start, with the reactants placed otherwise, lies 0.92 eV under this one's, so the barrier from there is that much higher.", "The two paths differ in whether Hf119–O148 and Hf123–O178 change, so some of the functionals' spread may come from that.", "In HSE06, HISS and r²SCAN the end has two holes in the stack's own bands, or on atoms further from the site. Its energy then may depend on this thin cell, so no barrier or reaction energy uses it."], "conventions": "The reaction energy is the end's less the start's. Each is this route's own local minimum, with the reactants or the products side by side, and their lowest form can lie well under it. Atoms keep their numbers in the clean stack, but for added ones and the site's own H, which follow those, and z runs across the layers. Each near atom is given in one periodic image, so a bond may cross the cell's edge. An IAO charge is an atom's charge in our DFT code's intrinsic atomic orbitals. This thin cell's gap is wider than the bulk's, so it can hold a carrier on atoms that it would leave in a thick layer.", "bonds_in_HSE06": {"broken": ["Ge2–H217", "Ge5–H216", "Ge10–H217", "O93–Hf137", "Hf119–O125", "Hf119–O190", "Hf128–O196", "O150–Hf202", "O151–Hf177", "Hf153–O198"], "formed": ["Ge2–Ge10", "O125–Hf202", "Hf131–O198", "H216–H217"]}, "barrier_eV": {"HSE06": 0.81, "HISS": 0.93, "r²SCAN": 0.91}, "eV over the neutral dangling bond alone, H₂ in the gas and a hole at the valence edge of Ge": {"start": {"HSE06": 0.15, "HISS": -0.11, "r²SCAN": 0.33}, "top": {"HSE06": 0.97, "HISS": 0.82, "r²SCAN": 1.24}}, "agreement_of_the_functionals": {"spread_of_the_barrier": "0.12 eV, or 15% of HSE06's barrier"}, "paths": {"HSE06": {"distance_along_it_angstrom": [0.0, 2.97, 5.42, 8.15, 8.23, 10.98, 13.29], "uncorrected_energy_eV": [0.0, 0.08, 0.78, -2.22, -2.22, 0.14, 0.32], "lengths_angstrom": {"Ge2–Ge10": [3.23, 2.47, 2.44, 2.43, 2.43, 2.44, 2.45], "Ge2–H217": [1.68, 2.57, 3.03, 4.22, 4.22, 3.12, 3.7], "Ge5–H216": [1.54, 1.54, 1.66, 3.31, 3.3, 2.97, 3.31], "Ge10–H217": [1.61, 1.65, 2.02, 3.35, 3.35, 2.95, 3.26], "O93–Hf137": [2.48, 3.32, 3.28, 3.08, 3.08, 3.27, 3.35], "Hf119–O125": [2.38, 2.94, 3.01, 2.85, 2.86, 3.0, 3.03], "Hf119–O190": [2.53, 2.26, 3.42, 3.07, 3.07, 3.4, 3.47], "O125–Hf202": [2.86, 2.82, 2.32, 2.42, 2.43, 2.33, 2.31], "Hf128–O196": [2.36, 2.51, 2.99, 2.52, 2.56, 2.98, 3.05], "Hf131–O198": [2.9, 2.27, 2.23, 2.31, 2.31, 2.23, 2.22], "O150–Hf202": [2.42, 2.29, 3.02, 2.82, 2.79, 3.0, 3.05], "O151–Hf177": [2.26, 2.19, 3.04, 2.7, 2.69, 3.01, 3.07], "Hf153–O198": [2.35, 2.98, 3.04, 2.91, 2.9, 3.03, 3.06], "H216–H217": [3.84, 2.17, 1.14, 1.81, 1.81, 0.75, 0.75]}}, "r²SCAN": {"distance_along_it_angstrom": [0.0, 2.95, 5.31, 8.39, 9.37, 12.52, 14.34], "uncorrected_energy_eV": [0.0, 0.08, 0.88, -2.11, -1.98, 0.19, -0.02], "lengths_angstrom": {"Ge2–Ge10": [3.24, 2.46, 2.45, 2.43, 2.43, 2.45, 2.45], "Ge2–H217": [1.68, 2.66, 3.02, 4.24, 3.88, 3.63, 3.69], "Ge5–H216": [1.54, 1.54, 1.66, 3.36, 3.11, 3.54, 3.34], "Ge10–H217": [1.61, 1.65, 2.03, 3.36, 3.13, 3.1, 3.26], "O93–Hf137": [2.49, 3.31, 3.26, 3.11, 3.23, 3.21, 3.32], "Hf119–O125": [2.41, 2.91, 3.01, 2.79, 2.73, 2.9, 3.06], "Hf119–O148": [2.72, 2.13, 3.25, 2.42, 2.24, 3.01, 3.27], "Hf119–O190": [2.47, 2.27, 3.35, 2.44, 2.3, 3.11, 3.38], "Hf123–O178": [2.89, 3.23, 2.99, 2.95, 3.06, 2.96, 2.53], "O125–Hf202": [2.84, 2.82, 2.34, 2.64, 2.83, 2.47, 2.3], "Hf128–O196": [2.38, 2.55, 2.97, 2.41, 2.41, 2.82, 3.09], "Hf131–O198": [2.88, 2.28, 2.24, 2.34, 2.32, 2.29, 2.22], "O150–Hf202": [2.44, 2.31, 2.96, 2.51, 2.37, 2.68, 3.05], "O151–Hf177": [2.24, 2.19, 2.97, 2.29, 2.21, 2.63, 3.0], "Hf153–O198": [2.38, 2.98, 3.01, 2.96, 2.97, 2.91, 3.09], "H216–H217": [3.84, 2.2, 1.14, 1.86, 1.59, 0.75, 0.75]}}}, "hydrogen's_vibrations_in_r²SCAN": {"moving_atoms_with_all_others_held": ["H216", "H217"], "harmonic_modes_per_cm": {"start": [455, 526, 546, 659, 1995, 2020], "top": ["1195i", 396, 545, 780, 1457, 1671], "end": [252, 269, 320, 348, 447, 4336]}, "zero_point_energy_to_add_eV": {"barrier": {"H": -0.084, "D": -0.059}, "reverse_barrier": {"H": -0.07, "D": -0.049}, "reaction_energy": {"H": -0.014, "D": -0.01}}}, "electrons_in_HSE06": {"gap of Ge, eV": 0.67, "start": {"iao_charges": {"H216": -0.01, "H217": -0.13, "Ge5": 0.06, "Ge2": 1.12, "Ge10": 0.15}}, "top": {"iao_charges": {"H216": 0.04, "H217": 0.14, "Ge5": 0.08, "Ge2": 0.94, "Ge10": -0.08}}, "end": {"iao_charges": {"H216": 0.03, "H217": -0.02, "Ge5": -0.12, "Ge2": 0.92, "Ge10": -0.06}}}, "ends_in_HSE06": {"start": [{"atom": "H216", "bonds_angstrom": {"Ge5": 1.538}}, {"atom": "H217", "bonds_angstrom": {"Ge10": 1.612, "Ge2": 1.682}, "bond_angles_degrees": [157.3]}, {"atom": "Ge5", "bonds_angstrom": {"H216": 1.538, "Ge10": 2.418, "Ge13": 2.459, "Ge4": 2.531}, "bond_angles_degrees": [94.7, 106.1, 107.1, 113.9, 114.0, 118.3]}, {"atom": "Ge2", "bonds_angstrom": {"H217": 1.682, "O104": 1.688, "O102": 1.763, "Ge11": 2.408}, "bond_angles_degrees": [97.7, 98.0, 98.2, 116.9, 117.1, 120.4]}, {"atom": "Ge10", "bonds_angstrom": {"H217": 1.612, "Ge5": 2.418, "Ge18": 2.433, "Ge21": 2.44}, "bond_angles_degrees": [90.9, 100.6, 102.1, 113.4, 117.1, 129.1]}], "end": [{"atom": "H216", "bonds_angstrom": {"H217": 0.747}}, {"atom": "H217", "bonds_angstrom": {"H216": 0.747}}, {"atom": "Ge5", "bonds_angstrom": {"Ge10": 2.508, "Ge13": 2.515, "Ge4": 2.604}, "bond_angles_degrees": [90.1, 94.0, 95.9]}, {"atom": "Ge2", "bonds_angstrom": {"O104": 1.726, "O102": 1.812, "Ge11": 2.444, "Ge10": 2.447}, "bond_angles_degrees": [102.6, 103.8, 107.0, 110.7, 114.8, 117.8]}, {"atom": "Ge10", "bonds_angstrom": {"Ge2": 2.447, "Ge18": 2.457, "Ge21": 2.466, "Ge5": 2.508}, "bond_angles_degrees": [101.6, 104.2, 107.4, 108.4, 109.7, 123.2]}]}, "near_atoms_in_HSE06_angstrom": {"start": {"H217": [-1.48, -1.38, 1.3], "H216": [0.61, 0.93, -0.95], "Ge5": [0.15, 1.47, 0.41], "Ge10": [-0.55, -0.25, 1.97], "Ge2": [-2.6, -2.03, 0.23], "O104": [-1.52, -2.82, -0.8], "O102": [-3.29, -0.51, -0.34], "O121": [1.84, 0.23, -3.27], "Ge13": [1.97, 2.3, 1.84], "O206": [-1.81, 0.03, -3.11], "Ge21": [0.8, -1.96, 3.08], "Ge4": [-1.67, 3.23, 0.45], "O108": [3.63, -0.8, -1.03], "O141": [0.1, -2.32, -3.41], "Ge18": [-2.19, 0.93, 3.33], "Hf199": [3.36, 1.07, -2.41], "Ge6": [3.76, -1.82, 0.42], "Ge15": [2.12, -3.36, 1.49], "O106": [-2.33, 3.59, -1.09], "O111": [-0.01, 3.33, -3.22], "Hf129": [-1.05, 1.83, -4.06], "O110": [3.73, 2.73, -1.06], "Ge1": [-4.58, 0.65, 0.29], "Hf123": [1.91, -1.58, -4.3], "Hf182": [-1.21, -3.89, -2.52], "O109": [0.35, -4.92, -1.38], "O154": [3.09, -2.84, -3.13], "Ge11": [-3.81, -3.4, 1.8], "Ge7": [0.9, -5.2, 0.25], "O213": [-4.59, -1.52, -2.87], "H105": [-4.57, -4.71, -1.11], "Ge3": [-5.35, -4.42, 0.16], "Hf153": [4.77, 0.46, -5.3], "Hf128": [0.83, -2.49, -7.48], "Hf119": [4.67, -2.33, -7.06], "O125": [5.16, -0.02, -7.42], "O198": [5.54, 2.53, -6.12], "Hf202": [4.15, 2.65, -7.57], "O190": [-4.32, -2.52, -7.96], "Hf131": [-5.28, 5.38, -6.1], "O151": [4.95, -1.85, -9.18], "Hf137": [-2.49, -0.08, -10.31], "O196": [1.19, -2.45, -9.8], "O150": [5.32, 4.74, -7.85], "Hf177": [-4.66, -3.03, -9.98], "O93": [-1.37, 1.47, -11.89]}, "top, those over 0.1 Å from the start": {"H217": [0.0, 0.0, 0.0], "H216": [0.43, 0.73, -0.77], "Ge5": [0.06, 1.61, 0.59], "Ge10": [-0.82, -0.52, 1.77], "Ge2": [-2.37, -1.84, 0.41], "O102": [-3.41, -0.58, -0.35], "O121": [1.89, 0.15, -3.01], "Ge13": [2.03, 2.24, 1.9], "O206": [-1.95, 0.03, -3.08], "Ge21": [0.69, -1.99, 3.01], "Ge4": [-1.91, 3.3, 0.46], "O108": [3.68, -0.89, -0.94], "O141": [-0.01, -2.28, -3.3], "Ge18": [-2.23, 0.85, 3.25], "Hf199": [3.49, 0.88, -2.2], "Ge6": [3.79, -1.94, 0.49], "O106": [-2.48, 3.47, -1.12], "O111": [-0.2, 3.35, -3.07], "Ge1": [-4.68, 0.55, 0.27], "Hf123": [1.76, -1.63, -4.08], "Hf182": [-1.32, -3.92, -2.42], "O154": [3.06, -2.86, -3.04], "Ge11": [-3.7, -3.34, 1.79], "O213": [-4.6, -1.53, -2.98], "H105": [-4.55, -4.82, -1.05], "Ge3": [-5.26, -4.45, 0.24], "Hf153": [4.62, 0.46, -5.2], "Hf128": [0.76, -2.5, -7.28], "Hf119": [4.25, -2.39, -6.79], "O125": [5.09, 0.47, -7.23], "O198": [5.61, 3.16, -6.19], "O190": [-3.98, -2.48, -8.21], "Hf131": [-5.42, 5.36, -6.1], "O151": [4.84, -1.68, -8.6], "Hf137": [-2.43, -0.19, -10.11], "O196": [1.3, -2.35, -10.22], "O150": [5.44, 5.32, -7.98], "Hf177": [-4.37, -3.18, -10.14], "O93": [-0.99, 1.73, -12.35]}, "end, those over 0.1 Å from the start": {"H217": [1.2, -1.48, -0.75], "H216": [0.59, -1.9, -0.8], "Ge5": [0.28, 1.3, -0.01], "Ge10": [-0.71, -0.33, 1.62], "Ge2": [-2.3, -1.75, 0.43], "O102": [-3.42, -0.57, -0.37], "O121": [1.77, 0.19, -3.12], "Ge13": [1.8, 2.19, 1.79], "O206": [-1.93, 0.0, -3.08], "Ge21": [0.65, -1.91, 2.94], "Ge4": [-1.6, 3.07, 0.34], "O141": [-0.02, -2.31, -3.31], "Ge18": [-2.18, 0.86, 3.19], "Hf199": [3.3, 0.96, -2.22], "O106": [-2.41, 3.5, -1.12], "O111": [-0.17, 3.37, -3.14], "Hf123": [1.74, -1.63, -4.07], "Hf182": [-1.33, -3.92, -2.39], "O109": [0.26, -4.93, -1.32], "O154": [3.02, -2.87, -3.02], "Ge11": [-3.69, -3.26, 1.75], "Ge7": [0.82, -5.23, 0.31], "O213": [-4.67, -1.49, -2.98], "Ge3": [-5.28, -4.38, 0.24], "Hf153": [4.61, 0.47, -5.14], "Hf128": [0.76, -2.52, -7.23], "Hf119": [4.24, -2.4, -6.74], "O125": [5.07, 0.47, -7.2], "O198": [5.63, 3.16, -6.19], "Hf202": [4.22, 2.6, -7.49], "O190": [-3.97, -2.49, -8.2], "Hf131": [-5.41, 5.35, -6.05], "O151": [4.84, -1.7, -8.55], "Hf137": [-2.42, -0.2, -10.05], "O196": [1.31, -2.34, -10.23], "O150": [5.47, 5.33, -7.95], "Hf177": [-4.34, -3.2, -10.12], "O93": [-0.97, 1.74, -12.36]}}, "other_routes_in_r²SCAN": ["Its top lies 0.02 eV over the given one's, and in it Ge5–H216 doesn't change as named and H216–H217 doesn't change as named.", "Its top lies 0.12 eV over the given one's."], "run_times": ["r²SCAN relaxation in our DFT code (215 atoms): 202 s on 16 vCPUs (AMD EPYC).", "r²SCAN single point with a search for lower states in our DFT code, 4 runs (214 to 216 atoms): 225 to 472 s each on 32 vCPUs (AMD EPYC, AMD EPYC 9755, Intel Xeon).", "sketches of the reaction's routes from a model of springs: 3 s on 2 vCPUs (AMD EPYC).", "searches for saddles and their ends with a learned potential, and not DFT (216 atoms): 50 s on one shared H100.", "r²SCAN single point in our DFT code, 4 runs (216 atoms): 65 to 138 s each on 16 vCPUs (AMD EPYC, Intel Xeon).", "r²SCAN relaxation of a reaction's end in our DFT code, 11 runs (214 to 216 atoms): 150 to 917 s each on 16 vCPUs (AMD EPYC, AMD EPYC 9755, Intel Xeon).", "search of the reaction's routes with the learned potential PET-MAD (216 atoms): 447 s on 16 vCPUs (Intel Xeon).", "r²SCAN elastic band in our DFT code, 3 runs (216 atoms): 1,334 to 4,867 s each on 32 vCPUs (AMD EPYC, AMD EPYC 9755, Intel Xeon).", "r²SCAN single point with a search for lower states in our DFT code (216 atoms): 19 s on one H100.", "HSE06 relaxation in our DFT code (215 atoms): 27 s on one H200.", "HSE06 single point with a search for lower states in our DFT code, 2 runs (214 to 215 atoms): 54 to 64 s each on one H200.", "HSE06 relaxation of a reaction's end in our DFT code (216 atoms): 24 s on one H100.", "HSE06 relaxation of a reaction's end in our DFT code (216 atoms): 1,383 s on 32 vCPUs (Intel Xeon).", "HSE06 elastic band in our DFT code (216 atoms): 10,642 s on 60 vCPUs (Intel Xeon).", "HSE06 single point with a search for lower states in our DFT code, 3 runs (216 atoms): 1,513 to 2,003 s each on 60 vCPUs (AMD EPYC, Intel Xeon).", "HSE06 relaxation of a reaction's end in our DFT code (214 atoms): 38 s on one H200.", "HISS single point with a search for lower states in our DFT code, 3 runs (216 atoms): 1,186 to 2,134 s each on 60 vCPUs (AMD EPYC, Intel Xeon).", "HISS single point with a search for lower states in our DFT code, 2 runs (214 to 215 atoms): 95 to 97 s each on one H200.", "r²SCAN displacements of hydrogen in our DFT code, 3 runs (216 atoms): 813 to 1,568 s each on 16 vCPUs (AMD EPYC 9755, Intel Xeon)."]}